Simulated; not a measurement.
{"formula": "Ga4AsP3", "space_group": "P-43m", "property": "electric field gradients and quadrupole couplings", "method": {"name": "r²SCAN", "program": "dft", "known_error": "In our tests on 74 crystals, 83 quadrupole couplings of various elements lay typically 10% from the measured ones, and within 25% four times in five, though small ones can be far off."}, "notes": ["The gradients are for atoms at rest. Vzz is the tensor's principal value of largest size. A coupling is the size of eQVzz/h, for the isotope's tabulated quadrupole moment Q (Stone, IAEA, INDC(NDS)-0833, 2021).", "The remaining notes are on the crystal's structure and ground state.", "The gap in r²SCAN is typically 20 to 30% too narrow, by our tests."], "structure": {"cell": {"a": 5.505}, "sites": [["Ga", "4e", 0.2542, 0.2542, 0.2542], ["As", "1a", 0, 0, 0], ["P", "3c", 0, 0.5, 0.5]], "relaxed_in": "r²SCAN", "starting_structure": "an ordered model of a disordered alloy, made by putting other elements into a structure from the Materials Project or the Crystallography Open Database and relaxing it with the learned potential PET-OMat"}, "values": {"sites": {"Ga": {"Vzz_1e21_V_per_m2": 0.38, "asymmetry": 0.0, "Vzz_axis": "along ⟨111⟩ (towards a neighbouring As)", "isotope": "69Ga", "quadrupole_coupling_size_MHz": 1.56, "highest_NQR_line_MHz": 0.782}, "As": {"Vzz_1e21_V_per_m2": 0.0}, "P": {"Vzz_1e21_V_per_m2": 0.55, "asymmetry": 0.0}}}, "ground_state": {"method": "r²SCAN", "program": "dft", "energy_above_hull_meV_per_atom": 6, "magnetic_order": "none"}, "notes_on_the_results": {"notes": ["Among the atoms of Ga, Vzz lies along 4 different directions.", "By Löwdin's projections, Ga's p orbital along the axis of Vzz holds 0.62 electrons, and the two across it 0.62 each on average. These counts move charge from anions to cations, so they compare only between sites with like neighbours, and to about 0.03 electron. In our tests an imbalance of under 0.2 electron followed the gradient poorly."]}, "run_times": {"this_property": ["r²SCAN single point with electric field gradients (8 atoms, 256 k-points): 6 s on 4 vCPUs (AMD EPYC).", "r²SCAN single point (8 atoms, 256 k-points): 8 s on 4 vCPUs (AMD EPYC).", "Together these used 56 vCPU-seconds."]}}